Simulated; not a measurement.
{"formula": "Ca2MgAg2", "space_group": "P4/mbm", "property": "Bader charges", "method": {"name": "r²SCAN, with Bader's analysis of the density", "program": "our DFT code", "known_error": "In our tests on over 100 crystals, our DFT code's and VASP's mean charges of an element differed by 0.01 e in the median, and by about 0.3 e at most, in perchlorates, where our DFT code's match a calculation with all the electrons."}, "notes": ["A Bader charge is not an oxidation state: in a salt it's usually smaller, and in an alloy it also counts how the atoms share the space.", "Our own script averages the atoms' charges, and gives any maximum of the density on a bond between two like atoms of a non-metal or metalloid to those atoms.", "Electrons between the atoms, as in an electride, count as an atom's unless the density has a maximum there."], "structure": {"cell": {"a": 7.843, "c": 4.193}, "sites": [["Ca", "4g", 0.1723, 0.6723, 0], ["Mg", "2b", 0, 0, 0.5], ["Ag", "4h", 0.3724, 0.8724, 0.5]], "relaxed_in": "r²SCAN", "starting_structure": "a calculated one from the Open Quantum Materials Database"}, "values": {"mean_charges_e": {"Ca": 1.35, "Mg": 0.69, "Ag": -1.69}, "mean_basin_volumes_Å3": {"Ca": 15.6, "Mg": 19.8, "Ag": 39.0}}, "ground_state": {"method": "r²SCAN", "program": "our DFT code", "energy_above_hull_meV_per_atom": 20, "magnetic_order": "none"}, "run_times": {"this_property": ["Our DFT code, r²SCAN single point with Bader charges (10 atoms, 350 k-points): 32 s on 4 vCPUs (AMD EPYC)."]}}